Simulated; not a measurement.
{"series": "dissociative adsorption, as the crystal changes (reaction: Si₂H₆(g) → Si₂H₅* + H*; face: (001)-2×1; cover of the other sites: none; strain: that of growth on Si; at the two atoms of one dimer (bare Si and bare Ge))", "what_changes": "the crystal", "about": "These values are gathered from the members' own records, and the series may have further members that aren't given here. A pair of members is compared in the methods that have both. The methods disagree on it if two put it in opposite orders, each by more than any stated margin, and it's otherwise too close to tell if one is within that margin. Signs are counted likewise. A percentage is null where the mean size is within the margin. Agreement between methods doesn't show that they're right.", "quantities": [{"quantity": "the barrier from the lowest earlier minimum on the surface to the saddle, in eV", "methods_and_checks": ["Plane-wave PAW DFT on slabs in the DFT code, with no zero-point terms. A learned potential proposed the structures, r²SCAN+rVV10 converged them, and any other method is a single point on those. This sort of step missed our check against measurements. Against 3 measured activation energies of hydrides' and HCl's sticking on Si(001) and Ge(001), with zero-point terms added and the lowest of our mechanisms for each, r²SCAN+rVV10 was off by 0.33 eV on average (98% of their mean size), and too low in each. On the same structures the error was 0.26 eV (77%) in HSE06-D3(BJ), 0.21 eV (62%) in rev-vdW-DF2, 0.19 eV (57%) in RPBE. An apparent activation energy of sticking is only a rough measure of the saddle's energy from the gas. RPBE has no dispersion term, so can put a state that dispersion binds, as it does a large adsorbed molecule, far too high. The methods' agreement is therefore also counted without it."], "members": [{"member": "Si", "r²SCAN+rVV10": 0.3, "HSE06-D3(BJ)": 0.4, "rev-vdW-DF2": 0.42, "RPBE": 0.34}, {"member": "Si₀.₅Ge₀.₅", "r²SCAN+rVV10": 0.27, "HSE06-D3(BJ)": 0.3, "rev-vdW-DF2": 0.33, "RPBE": 0.33}, {"member": "Si₀.₇₅Ge₀.₂₅", "note": "Its own record lists a doubt.", "r²SCAN+rVV10": 0.28, "HSE06-D3(BJ)": 0.35, "rev-vdW-DF2": 0.38, "RPBE": 0.32}], "agreement": {"margin": 0.03, "all methods but RPBE": {"on_each_member's_sign": {"agree": 3, "disagree": 0}, "on_each_pair's_order": {"agree": 0, "disagree": 0, "too_close_to_tell": 3}}, "all methods": {"on_each_member's_sign": {"agree": 3, "disagree": 0}, "on_each_pair's_order": {"agree": 0, "disagree": 0, "too_close_to_tell": 3}}, "HSE06-D3(BJ) against r²SCAN+rVV10": {"on_each_member's_sign": {"agree": 3, "disagree": 0}, "on_each_pair's_order": {"agree": 0, "disagree": 0, "too_close_to_tell": 3}, "mean_difference": 0.0667, "mean_absolute_difference_as_percent_of_the_mean_size": 23.5, "mean_absolute_difference_in_changes_between_members_as_percent_of_their_mean_size": null}, "rev-vdW-DF2 against r²SCAN+rVV10": {"on_each_member's_sign": {"agree": 3, "disagree": 0}, "on_each_pair's_order": {"agree": 0, "disagree": 0, "too_close_to_tell": 3}, "mean_difference": 0.0933, "mean_absolute_difference_as_percent_of_the_mean_size": 32.9, "mean_absolute_difference_in_changes_between_members_as_percent_of_their_mean_size": null}, "RPBE against r²SCAN+rVV10": {"on_each_member's_sign": {"agree": 3, "disagree": 0}, "on_each_pair's_order": {"agree": 0, "disagree": 0, "too_close_to_tell": 3}, "mean_difference": 0.0467, "mean_absolute_difference_as_percent_of_the_mean_size": 16.5, "mean_absolute_difference_in_changes_between_members_as_percent_of_their_mean_size": null}}}, {"quantity": "the largest rise on the whole way from the reactants to the products, any desorption included, in eV", "methods_and_checks": ["Plane-wave PAW DFT on slabs in the DFT code, with no zero-point terms. A learned potential proposed the structures, r²SCAN+rVV10 converged them, and any other method is a single point on those. This sort of step missed our check against measurements. Against 3 measured activation energies of hydrides' and HCl's sticking on Si(001) and Ge(001), with zero-point terms added and the lowest of our mechanisms for each, r²SCAN+rVV10 was off by 0.33 eV on average (98% of their mean size), and too low in each. On the same structures the error was 0.26 eV (77%) in HSE06-D3(BJ), 0.21 eV (62%) in rev-vdW-DF2, 0.19 eV (57%) in RPBE. An apparent activation energy of sticking is only a rough measure of the saddle's energy from the gas. RPBE has no dispersion term, so can put a state that dispersion binds, as it does a large adsorbed molecule, far too high. The methods' agreement is therefore also counted without it."], "members": [{"member": "Si", "r²SCAN+rVV10": 0.3, "HSE06-D3(BJ)": 0.4, "rev-vdW-DF2": 0.42, "RPBE": 0.45}, {"member": "Si₀.₅Ge₀.₅", "r²SCAN+rVV10": 0.27, "HSE06-D3(BJ)": 0.3, "rev-vdW-DF2": 0.33, "RPBE": 0.42}, {"member": "Si₀.₇₅Ge₀.₂₅", "note": "Its own record lists a doubt.", "r²SCAN+rVV10": 0.28, "HSE06-D3(BJ)": 0.35, "rev-vdW-DF2": 0.38, "RPBE": 0.46}], "agreement": {"margin": 0.03, "all methods but RPBE": {"on_each_member's_sign": {"agree": 3, "disagree": 0}, "on_each_pair's_order": {"agree": 0, "disagree": 0, "too_close_to_tell": 3}}, "all methods": {"on_each_member's_sign": {"agree": 3, "disagree": 0}, "on_each_pair's_order": {"agree": 0, "disagree": 0, "too_close_to_tell": 3}}, "HSE06-D3(BJ) against r²SCAN+rVV10": {"on_each_member's_sign": {"agree": 3, "disagree": 0}, "on_each_pair's_order": {"agree": 0, "disagree": 0, "too_close_to_tell": 3}, "mean_difference": 0.0667, "mean_absolute_difference_as_percent_of_the_mean_size": 23.5, "mean_absolute_difference_in_changes_between_members_as_percent_of_their_mean_size": null}, "rev-vdW-DF2 against r²SCAN+rVV10": {"on_each_member's_sign": {"agree": 3, "disagree": 0}, "on_each_pair's_order": {"agree": 0, "disagree": 0, "too_close_to_tell": 3}, "mean_difference": 0.0933, "mean_absolute_difference_as_percent_of_the_mean_size": 32.9, "mean_absolute_difference_in_changes_between_members_as_percent_of_their_mean_size": null}, "RPBE against r²SCAN+rVV10": {"on_each_member's_sign": {"agree": 3, "disagree": 0}, "on_each_pair's_order": {"agree": 0, "disagree": 0, "too_close_to_tell": 3}, "mean_difference": 0.16, "mean_absolute_difference_as_percent_of_the_mean_size": 56.5, "mean_absolute_difference_in_changes_between_members_as_percent_of_their_mean_size": null}}}, {"quantity": "the saddle's energy from the gas, in eV", "methods_and_checks": ["Plane-wave PAW DFT on slabs in the DFT code, with no zero-point terms. A learned potential proposed the structures, r²SCAN+rVV10 converged them, and any other method is a single point on those. This sort of step missed our check against measurements. Against 3 measured activation energies of hydrides' and HCl's sticking on Si(001) and Ge(001), with zero-point terms added and the lowest of our mechanisms for each, r²SCAN+rVV10 was off by 0.33 eV on average (98% of their mean size), and too low in each. On the same structures the error was 0.26 eV (77%) in HSE06-D3(BJ), 0.21 eV (62%) in rev-vdW-DF2, 0.19 eV (57%) in RPBE. An apparent activation energy of sticking is only a rough measure of the saddle's energy from the gas. RPBE has no dispersion term, so can put a state that dispersion binds, as it does a large adsorbed molecule, far too high. The methods' agreement is therefore also counted without it."], "members": [{"member": "Si", "r²SCAN+rVV10": -0.38, "HSE06-D3(BJ)": -0.48, "rev-vdW-DF2": -0.23, "RPBE": 0.45}, {"member": "Si₀.₅Ge₀.₅", "r²SCAN+rVV10": -0.34, "HSE06-D3(BJ)": -0.49, "rev-vdW-DF2": -0.23, "RPBE": 0.42}, {"member": "Si₀.₇₅Ge₀.₂₅", "note": "Its own record lists a doubt.", "r²SCAN+rVV10": -0.36, "HSE06-D3(BJ)": -0.48, "rev-vdW-DF2": -0.21, "RPBE": 0.46}], "agreement": {"margin": 0.03, "all methods but RPBE": {"on_each_member's_sign": {"agree": 3, "disagree": 0}, "on_each_pair's_order": {"agree": 0, "disagree": 0, "too_close_to_tell": 3}}, "all methods": {"on_each_member's_sign": {"agree": 0, "disagree": 3}, "on_each_pair's_order": {"agree": 0, "disagree": 0, "too_close_to_tell": 3}}, "HSE06-D3(BJ) against r²SCAN+rVV10": {"on_each_member's_sign": {"agree": 3, "disagree": 0}, "on_each_pair's_order": {"agree": 0, "disagree": 0, "too_close_to_tell": 3}, "mean_difference": -0.123, "mean_absolute_difference_as_percent_of_the_mean_size": 34.3, "mean_absolute_difference_in_changes_between_members_as_percent_of_their_mean_size": null}, "rev-vdW-DF2 against r²SCAN+rVV10": {"on_each_member's_sign": {"agree": 3, "disagree": 0}, "on_each_pair's_order": {"agree": 0, "disagree": 0, "too_close_to_tell": 3}, "mean_difference": 0.137, "mean_absolute_difference_as_percent_of_the_mean_size": 38.0, "mean_absolute_difference_in_changes_between_members_as_percent_of_their_mean_size": null}, "RPBE against r²SCAN+rVV10": {"on_each_member's_sign": {"agree": 0, "disagree": 3}, "on_each_pair's_order": {"agree": 0, "disagree": 0, "too_close_to_tell": 3}, "mean_difference": 0.803, "mean_absolute_difference_as_percent_of_the_mean_size": 223.1, "mean_absolute_difference_in_changes_between_members_as_percent_of_their_mean_size": null}}}, {"quantity": "the adsorption energy, in eV", "methods_and_checks": ["Plane-wave PAW DFT on slabs in the DFT code, with no zero-point terms. A learned potential proposed the structures, r²SCAN+rVV10 converged them, and any other method is a single point on those. This sort of step missed our check against measurements. Against 3 measured activation energies of hydrides' and HCl's sticking on Si(001) and Ge(001), with zero-point terms added and the lowest of our mechanisms for each, r²SCAN+rVV10 was off by 0.33 eV on average (98% of their mean size), and too low in each. On the same structures the error was 0.26 eV (77%) in HSE06-D3(BJ), 0.21 eV (62%) in rev-vdW-DF2, 0.19 eV (57%) in RPBE. An apparent activation energy of sticking is only a rough measure of the saddle's energy from the gas. RPBE has no dispersion term, so can put a state that dispersion binds, as it does a large adsorbed molecule, far too high. The methods' agreement is therefore also counted without it."], "members": [{"member": "Si", "r²SCAN+rVV10": -0.69, "HSE06-D3(BJ)": -0.88, "rev-vdW-DF2": -0.65, "RPBE": 0.11}, {"member": "Si₀.₅Ge₀.₅", "r²SCAN+rVV10": -0.61, "HSE06-D3(BJ)": -0.79, "rev-vdW-DF2": -0.56, "RPBE": 0.09}, {"member": "Si₀.₇₅Ge₀.₂₅", "note": "Its own record lists a doubt.", "r²SCAN+rVV10": -0.64, "HSE06-D3(BJ)": -0.83, "rev-vdW-DF2": -0.59, "RPBE": 0.15}], "agreement": {"margin": 0.03, "all methods but RPBE": {"on_each_member's_sign": {"agree": 3, "disagree": 0}, "on_each_pair's_order": {"agree": 2, "disagree": 0, "too_close_to_tell": 1}}, "all methods": {"on_each_member's_sign": {"agree": 0, "disagree": 3}, "on_each_pair's_order": {"agree": 1, "disagree": 1, "too_close_to_tell": 1}}, "HSE06-D3(BJ) against r²SCAN+rVV10": {"on_each_member's_sign": {"agree": 3, "disagree": 0}, "on_each_pair's_order": {"agree": 2, "disagree": 0, "too_close_to_tell": 1}, "mean_difference": -0.187, "mean_absolute_difference_as_percent_of_the_mean_size": 28.9, "mean_absolute_difference_in_changes_between_members_as_percent_of_their_mean_size": 12.5}, "rev-vdW-DF2 against r²SCAN+rVV10": {"on_each_member's_sign": {"agree": 3, "disagree": 0}, "on_each_pair's_order": {"agree": 2, "disagree": 0, "too_close_to_tell": 1}, "mean_difference": 0.0467, "mean_absolute_difference_as_percent_of_the_mean_size": 7.2, "mean_absolute_difference_in_changes_between_members_as_percent_of_their_mean_size": 12.5}, "RPBE against r²SCAN+rVV10": {"on_each_member's_sign": {"agree": 0, "disagree": 3}, "on_each_pair's_order": {"agree": 1, "disagree": 0, "too_close_to_tell": 2}, "mean_difference": 0.763, "mean_absolute_difference_as_percent_of_the_mean_size": 118.0, "mean_absolute_difference_in_changes_between_members_as_percent_of_their_mean_size": 125.0}}}, {"quantity": "the reaction energy, in eV", "methods_and_checks": ["Plane-wave PAW DFT on slabs in the DFT code, with no zero-point terms. A learned potential proposed the structures, r²SCAN+rVV10 converged them, and any other method is a single point on those. This sort of step missed our check against measurements. Against 3 measured activation energies of hydrides' and HCl's sticking on Si(001) and Ge(001), with zero-point terms added and the lowest of our mechanisms for each, r²SCAN+rVV10 was off by 0.33 eV on average (98% of their mean size), and too low in each. On the same structures the error was 0.26 eV (77%) in HSE06-D3(BJ), 0.21 eV (62%) in rev-vdW-DF2, 0.19 eV (57%) in RPBE. An apparent activation energy of sticking is only a rough measure of the saddle's energy from the gas. RPBE has no dispersion term, so can put a state that dispersion binds, as it does a large adsorbed molecule, far too high. The methods' agreement is therefore also counted without it."], "members": [{"member": "Si", "r²SCAN+rVV10": -2.23, "HSE06-D3(BJ)": -2.38, "rev-vdW-DF2": -1.93, "RPBE": -1.21}, {"member": "Si₀.₅Ge₀.₅", "r²SCAN+rVV10": -2.16, "HSE06-D3(BJ)": -2.33, "rev-vdW-DF2": -1.81, "RPBE": -1.09}, {"member": "Si₀.₇₅Ge₀.₂₅", "note": "Its own record lists a doubt.", "r²SCAN+rVV10": -2.24, "HSE06-D3(BJ)": -2.37, "rev-vdW-DF2": -1.92, "RPBE": -1.22}], "agreement": {"margin": 0.03, "all methods but RPBE": {"on_each_member's_sign": {"agree": 3, "disagree": 0}, "on_each_pair's_order": {"agree": 2, "disagree": 0, "too_close_to_tell": 1}}, "all methods": {"on_each_member's_sign": {"agree": 3, "disagree": 0}, "on_each_pair's_order": {"agree": 2, "disagree": 0, "too_close_to_tell": 1}}, "HSE06-D3(BJ) against r²SCAN+rVV10": {"on_each_member's_sign": {"agree": 3, "disagree": 0}, "on_each_pair's_order": {"agree": 2, "disagree": 0, "too_close_to_tell": 1}, "mean_difference": -0.15, "mean_absolute_difference_as_percent_of_the_mean_size": 6.8, "mean_absolute_difference_in_changes_between_members_as_percent_of_their_mean_size": 50.0}, "rev-vdW-DF2 against r²SCAN+rVV10": {"on_each_member's_sign": {"agree": 3, "disagree": 0}, "on_each_pair's_order": {"agree": 2, "disagree": 0, "too_close_to_tell": 1}, "mean_difference": 0.323, "mean_absolute_difference_as_percent_of_the_mean_size": 14.6, "mean_absolute_difference_in_changes_between_members_as_percent_of_their_mean_size": 62.5}, "RPBE against r²SCAN+rVV10": {"on_each_member's_sign": {"agree": 3, "disagree": 0}, "on_each_pair's_order": {"agree": 2, "disagree": 0, "too_close_to_tell": 1}, "mean_difference": 1.04, "mean_absolute_difference_as_percent_of_the_mean_size": 46.9, "mean_absolute_difference_in_changes_between_members_as_percent_of_their_mean_size": 62.5}}}]}